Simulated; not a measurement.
{"formula": "MgGeO3", "space_group": "R-3", "property": "Bader charges", "method": {"name": "r²SCAN, with Bader's analysis of the density", "program": "our DFT code", "known_error": "In our tests on over 100 crystals, our DFT code's and VASP's mean charges of an element differed by 0.01 e in the median, and by about 0.3 e at most, in perchlorates, where our DFT code's match a calculation with all the electrons."}, "notes": ["A Bader charge is not an oxidation state: in a salt it's usually smaller, and in an alloy it also counts how the atoms share the space.", "Our own script averages the atoms' charges, and gives any maximum of the density on a bond between two like atoms of a non-metal or metalloid to those atoms.", "The remaining notes are on the crystal's structure and ground state.", "The measured crystal that matches it was made under high pressure, and may be only metastable at normal pressure.", "A real form can lie above another if it is made at high pressure or temperature. DFT can also misrank two forms, as r²SCAN puts rutile above anatase, and hcp Co above bcc.", "The gap in r²SCAN is typically 20 to 30% too narrow, by our tests."], "caution": "The crystal's structure or ground state is in some doubt; see the notes after the results.", "values": {"mean_charges_e": {"Mg": 1.76, "Ge": 2.53, "O": -1.43}, "mean_basin_volumes_Å3": {"Mg": 4.6, "Ge": 6.2, "O": 12.6}}, "structure": {"cell": {"a": 4.943, "c": 13.749}, "sites": [["Mg", "6c", 0, 0, 0.1415], ["Ge", "6c", 0, 0, 0.3463], ["O", "18f", 0.0175, 0.3759, 0.9227]], "relaxed_in": "r²SCAN", "starting_structure": "a measured one from the Crystallography Open Database"}, "ground_state": {"method": "r²SCAN", "program": "our DFT code", "energy_above_hull_meV_per_atom": 9, "magnetic_order": "none"}, "notes_on_the_results": {"notes": ["The remaining notes are on the crystal's structure and ground state.", "The crystal lies 9 meV per atom above another structure of this formula, a measured one (COD 9000963) in space group C2/c."]}, "run_times": {"this_property": ["Our DFT code, r²SCAN single point with Bader charges (10 atoms, 432 k-points): 5 s on 4 vCPUs (AMD EPYC)."]}}